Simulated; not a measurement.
{"formula": "Cu2MnGaSe4", "space_group": "I-42m", "property": "relaxed structure and formation energy", "method": {"name": "r²SCAN", "program": "dft", "known_error": "On magnetic metals in our tests, it missed measured formation enthalpies by 0.08 eV per atom and volumes by 2% on average. Its competing phases and elements may have used any of our builds. Put on one zero, their energies agreed within 0.13 meV per atom in nine of ten, but about one magnetic run in fifty ended in another state."}, "notes": ["A learned potential took the relaxation's first steps, and DFT finished it. No distortion of lower symmetry was looked for, except any that an order of spins or orbitals brings, so the crystal may be unstable against one.", "The hull is built from a list of measured and predicted phases of these elements, in the same method. Most of those were relaxed by a learned potential and then loosely by DFT, which in a few left the potential's cell as it was.", "In our tests the cohesive energies of 22 transition metals missed by 0.4 eV per atom on average, and a compound carries its elements' errors in proportion.", "The states at the Fermi level are averaged over about 0.1 eV.", "Without a U, r²SCAN can turn an insulating sulfide or selenide with moments into a metal, as r²SCAN did GaV₄S₈ in our tests, though most such metals had no gap in HSE06 either.", "r²SCAN can give a metal moments that are too large, or that the real one lacks, and can choose the wrong order."], "caution": "Some of these results are doubtful; see the notes after them.", "values": {"formation_energy_eV_per_atom": -0.571, "energy_above_hull_meV_per_atom": 12, "cohesive_energy_eV_per_atom": 3.57, "band_gap_eV": 0.0, "states_at_fermi_level_per_eV_per_atom": 0.4, "unenhanced_sommerfeld_coefficient_mJ_per_K2_per_mol_of_atoms": 0.93, "density_g_per_cm3": 5.34, "volume_Å3_per_atom": 22.08, "magnetic_order": "ferromagnetic", "kind_of_order_is_decided_in_this_method": true, "net_moment_μB_per_formula_unit": 4.0, "dimensions_of_bonding": 3, "is_polar": false, "nearest_neighbours_Å": {"Cu–Se": 2.4, "Ga–Se": 2.42, "Mn–Se": 2.5}, "neighbours": {"Cu": "4 Se at 2.40 Å [CuSe₄ tetrahedron]", "Mn": "4 Se at 2.50 Å [MnSe₄ tetrahedron]", "Ga": "4 Se at 2.42 Å [GaSe₄ tetrahedron]", "Se": "2 Cu at 2.40 Å, 1 Ga at 2.42 Å and 1 Mn at 2.50 Å"}, "shortest_distances_of_other_pairs_Å": {"Cu–Mn": 3.96, "Cu–Ga": 3.96, "Cu–Cu": 3.98, "Mn–Ga": 3.98}, "lowest_mixture_of_other_formulas": [{"formula": "Cu2GaSe3", "space_group": "Cc", "share_of_atoms": 0.75, "formation_energy_eV_per_atom": -0.463, "structure_is_from": "OQMD"}, {"formula": "MnSe", "space_group": "F-43m", "share_of_atoms": 0.25, "formation_energy_eV_per_atom": -0.94, "structure_is_from": "the Materials Project"}], "energy_above_that_mixture_meV_per_atom": 12}, "structure": {"cell": {"a": 5.628, "c": 11.152}, "sites": [["Cu", "4d", 0, 0.5, 0.25], ["Mn", "2a", 0, 0, 0], ["Ga", "2b", 0, 0, 0.5], ["Se", "8i", 0.2445, 0.2445, 0.3703]], "relaxed_in": "r²SCAN", "before_relaxation": {"source": "a calculated one from the Alexandria database", "space_group": "I-42m", "cell": {"a": 5.666, "c": 11.219}, "sites": [["Cu", "4d", 0, 0.5, 0.25], ["Mn", "2a", 0, 0, 0], ["Ga", "2b", 0, 0, 0.5], ["Se", "8i", 0.2485, 0.2485, 0.3709]]}}, "notes_on_the_results": {"notes": ["Through its 4 Se, Cu shares corners with 4 Cu (Cu–Se–Cu 112°), 4 Mn and 4 Ga. Through its 4 Se, Mn shares corners with 8 Cu and 4 Ga. Through its 4 Se, Ga shares corners with 8 Cu and 4 Mn.", "The formation energy is relative to fcc Cu, antiferromagnetic δ-Mn (lower in r²SCAN than its usual form), α-Ga and trigonal Se.", "The MnSe in the mixture lies 40 meV per atom below its usual form, which is in space group Fm-3m (COD 1541251).", "Another structure of this formula, one from the Materials Project in space group I-4, is level with the crystal, and has nearly the same volume.", "The Mn ions lie on a symmetry axis and, by a rough count from the net moment, may have their d level partly filled. Uniform strains that split it led to no clearly lower state, but no run started from a Jahn–Teller distortion that alternates from ion to ion. So r²SCAN could have missed a gap that needs such a distortion, or an order of the orbitals or charges."]}, "run_times": {"relaxation_and_ground_state": ["The learned potential PET-OMat, first guess at the structure, which DFT may not use (8 atoms): 10 s on 4 vCPUs (AMD EPYC).", "r²SCAN single point, 9 runs (spin-polarised): from 11 s (8 atoms, 75 k-points, light settings) to 73 s (8 atoms, 600 k-points) on 4 vCPUs (AMD EPYC), summing to 4.1 min.", "r²SCAN single point, 5 runs (spin-polarised): from 20 s (16 atoms, 128 k-points, light settings) to 1.7 min (32 atoms, 150 k-points) on 16 vCPUs (AMD EPYC), summing to 4.7 min.", "r²SCAN relaxation, 3 runs (spin-polarised): from 17 s (8 atoms, 245 k-points, 5 steps) to 93 s (32 atoms, 54 k-points, 4 steps) on 16 vCPUs, summing to 2.5 min.", "r²SCAN single point with band energies, 2 runs (8 atoms, 600 k-points, spin-polarised): 19 s (bands at 114 k-points) and 19 s (bands at 6 k-points) on 16 vCPUs (AMD EPYC).", "Together these used 2.4 vCPU-hours."]}}